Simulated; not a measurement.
{"formula": "In2O3", "space_group": "R-3c", "property": "point defect", "of": {"defect": "C on O's site"}, "method": {"name": "DD-RSH-CAM supercell at one k-point, with the atoms held where r²SCAN left them after a search in PBEsol, and corrected for its size", "program": "VASP 6.6.1, with our DFT code for the band gap and the permittivities, and pydefect 0.10.1 for the correction", "known_error": "Four deep acceptors' levels were 0.4 to 1.2 eV deeper than measured."}, "notes": ["Charges from +4 to −2 were calculated, in a supercell of 60 atoms whose images lie 9.7 Å apart. There, at one mean-value k-point, away from Γ, VASP relaxed 21 defect structures with PBEsol, and then, with r²SCAN, the best at each charge that the defect held. A relaxation stops, often at its first step in the second functional, once it is predicted to gain under 4 meV more in the first or 8 meV in the second, and that gain is counted. One that runs out of steps may have up to 50 meV left. The size correction (after Kumagai and Oba) uses a static permittivity of 11.1 to 14.0 by axis.", "In our tests on nine oxides of Zn, Cd or main-group metals, DD-RSH-CAM's gap was always wider than the measured one, by 0.7 eV on average. So this gap may be too wide, and levels may lie nearer one edge or both than is given.", "The remaining notes are on the crystal's structure and ground state.", "The measured crystal that matches it was made under high pressure, and may be only metastable at normal pressure.", "A real form can lie above another if it is made at high pressure or temperature. DFT can also misrank two forms, as r²SCAN puts rutile above anatase, and hcp Co above bcc.", "The gap of an oxide of Zn, Cd, In or tetravalent Sn in r²SCAN is often half the real one."], "caution": "Some of these results are doubtful; see the notes after them.", "values": {"host_band_gap_eV": 3.7, "stable_charges": [4, 3, 2, -1], "further_charges_may_be_stable": true, "transition_levels": [{"charges": "+4/+3", "above_valence_band_eV": 2.79, "below_conduction_band_eV": 0.91}, {"charges": "+3/+2", "above_valence_band_eV": 3.36, "below_conduction_band_eV": 0.34}, {"charges": "+2/-1", "above_valence_band_eV": 3.42, "below_conduction_band_eV": 0.28}]}, "structure": {"cell": {"a": 5.508, "c": 14.561}, "sites": [["In", "12c", 0, 0, 0.143], ["O", "18e", 0.2966, 0, 0.25]], "relaxed_in": "r²SCAN", "starting_structure": "a measured one from the Crystallography Open Database"}, "ground_state": {"method": "r²SCAN", "program": "our DFT code", "energy_above_hull_meV_per_atom": 21, "magnetic_order": "none"}, "notes_on_the_results": {"notes": ["VASP then ran DD-RSH-CAM on seven of the defect's structures and on the perfect cell, with the atoms held. Those are the states that were stable in r²SCAN or might become so, and the hybrid hasn't tested any other charge. The valence-band top is the perfect cell's highest level, moved by r²SCAN's step from its k-point to the true top, and the gap of 3.7 eV is DD-RSH-CAM's by our DFT code. DD-RSH-CAM's share of exact exchange falls from 100% at short range to 22% at long range, which is the inverse of the crystal's electronic permittivity, and is half way between at 0.3 Å.", "As the Fermi level rises through the gap, the defect's charge goes from +4 to +3, then +2, then −1. (+4/+3) lies 2.79 eV above the valence-band top and 0.91 eV below the conduction-band bottom. (+3/+2) lies 3.36 eV above the valence-band top and 0.34 eV below the conduction-band bottom. (+2/−1) lies 3.42 eV above the valence-band top and 0.28 eV below the conduction-band bottom. It takes more than one electron at once (negative U), and there the charge +1 lies 0.21 eV higher by a hydrogen-like estimate and 0 lies 0.12 eV higher.", "Counting from the valence-band top, the study from r²SCAN's energies, in HSE06's gap of 2.7 eV, has (+4/+3) at 1.96 eV; (+3/+2) at 2.51 eV; (+2/0) at 2.54 eV; (0/−1) at 2.58 eV. That puts (+4/+3) 0.78 eV, (+3/+2) 0.23 eV, (+2/0) 0.19 eV and (0/−1) 0.16 eV below HSE06's conduction-band bottom.", "At a charge of −1, with one unpaired electron and 62% of the atoms' spin on one C, it has 4 In at 2.12 to 2.26 Å, where O had 4 In at 2.13 to 2.26 Å. At a charge of +2, it has 2 O at 1.45 Å and 2 In at 2.21 to 2.25 Å, where O had 4 In at 2.13 to 2.26 Å (of which 2 In are now 2.70 to 3.73 Å away), and lies 1.4 Å off the site, and one O atom has moved 1.0 Å towards the defect's site. At a charge of +3, with one unpaired electron and 38% of the atoms' spin on one C, it has 2 O at 1.38 Å and 1 In at 2.33 Å, where O had 4 In at 2.13 to 2.26 Å (of which 3 In are now 2.33 to 3.84 Å away), and lies 1.5 Å off the site, and one O atom has moved 1.0 Å towards the defect's site. At a charge of +4, it has 2 O at 1.30 Å, where O had 4 In at 2.13 to 2.26 Å (of which 4 In are now 2.43 to 3.98 Å away), and lies 1.6 Å off the site, and one O atom has moved 1.0 Å towards the defect's site.", "At a charge of +4, DD-RSH-CAM leaves a force of 1.2 eV/Å, net of any in the perfect cell, on an atom, so that state might gain up to some tenths of an eV by relaxing.", "No charge more positive than +4 was calculated, though it may reach one, so a level may be missing. Only the nearest neighbours are listed, so longer bonds may be left out.", "The remaining notes are on the crystal's structure and ground state.", "The crystal lies 21 meV per atom above another structure of this formula, a measured one (COD 2310009) in space group Ia-3."]}, "run_times": {"this_property": ["Our DFT code, r²SCAN DFPT permittivity and Born charges with their ground state (10 atoms, 5×5×5 k-mesh, further k-points of its own for the field's response): 57 s on 4 vCPUs (Intel Xeon 6975P-C).", "Our DFT code, RPA@r²SCAN dielectric matrix at one q-point with its ground state (10 atoms, 4 k-points, 1,145 empty bands, 150 eV screening cutoff): 6 s on 16 vCPUs (AMD EPYC).", "Our DFT code, DD-RSH-CAM single point (10 atoms, 4×4×4 k-mesh): 13 s on 16 vCPUs (AMD EPYC).", "Our DFT code, DD-RSH-CAM's screened stand-in single point with band energies (10 atoms, 4×4×4 k-mesh, bands at 1 k-point): 38 s on 16 vCPUs (Intel Xeon).", "Our DFT code, r²SCAN single point (10 atoms, 4×4×4 k-mesh): 6 s on 4 vCPUs (Intel Xeon Platinum 8488C).", "Our DFT code, HSE06 single point with band energies, 2 runs (10 atoms, 4×4×4 k-mesh, bands at 1 k-point): 9 to 13 s each on 16 vCPUs (AMD EPYC).", "Our DFT code, r²SCAN single point with band energies (10 atoms, 196 k-points, bands at 4 k-points): 11 s on 4 vCPUs (Intel Xeon).", "Our DFT code, r²SCAN DFPT Γ-point phonons, permittivity and Born charges with their ground state (10 atoms, 5×5×5 k-mesh, further k-points of its own for the field's response): 52 s on 4 vCPUs (Intel Xeon 6975P-C).", "pydefect, finite-size charge corrections, 28 runs: 2 s each on 4 vCPUs, summing to 56 s.", "Its runs, timed or not, include those on the perfect crystal, and the semilocal search for the defect's structures."]}}